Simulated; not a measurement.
{"material": "amorphous Sb₁₁Te₈₉", "nominal_atomic_percent": {"Sb": 11.0, "Te": 89.0}, "how_its_cells_were_made": "A learned potential (a NEP) cooled 6 melts of about 100 atoms (starting temperature 1200 K) at 0.7 to 6.3 K/ps, under 0.3 GPa, and another, PET-MAD, annealed them. VASP, in r²SCAN+rVV10 without spin, then relaxed each glass's atoms and volume at 0 K. The melts were cooled under a load, which was chosen to bring six trial glasses near their measured densities. So fast a quench leaves more disorder than a real glass has, and the composition may really crystallise or unmix.", "remarks": ["Some of these results are doubtful; see the notes after them."], "cells": 5, "density": {"method": "The volume that VASP's r²SCAN+rVV10 gave after the learned potential's quench.", "known_error": "It was about 4% under the measured density in 32 chalcogenide glasses and films.", "g_per_cm3": 5.87}, "thermal_conductivity": {"method": "Calculated by the harmonic theory of Allen and Feldman, in r²SCAN+rVV10 without spin, by our plane-wave PAW DFT code. That relaxed each cell's atoms again at its volume, to 0.003 eV/Å, and found its force constants by perturbation theory, at 300 eV and Γ. They were interpolated to 4×4×4 wavevectors. The long-ranged forces of the Born charges are left out in every cell, where the filled and empty levels at that k-point, which may be a defect's, lie within 0.5 eV, and the levels there are smeared by 0.05 eV. A mode's diffusivity sums its couplings to the others by the heat flux, and we gave that sum's delta function a Gaussian's standard deviation of 0.25 to 0.26 meV, which is four spacings of the lower half of the modes. The modes have Bose–Einstein statistics, and the structure is frozen at every temperature. Anharmonicity, the long free paths of sound waves, any electrons' heat and a film's interfaces are left out.", "known_error": "It usually reads low, and it failed its check on changes. For about 35 chalcogenide glasses and films at room temperature, it gave a median of about 0.75 of the measured value, and 0.6 to 1.15 for eight in ten. Most bulk selenides read about 0.7, as did Ge₂Sb₂Te₅, the best-measured film, while one laboratory's films and two Te-rich glasses mostly read high. It followed the changes among bulk Ge–Ga–Se glasses, but among like tellurides it did worse than assuming none. Other temperatures are unchecked, and many such glasses soften or crystallise below 600 K.", "numerical_tests": "In tests on about ten chalcogenide cells, another k-point moved the value at 300 K by up to 4%, and the recommended 500 eV by about 1% at most. Leaving out the Born charges' forces lowered it by 2 to 6%. VASP's force constants, with our own sum, gave 7% more in one cell. Twice the atoms moved GeSe₂'s by −1 ± 3%.", "cautions": ["Some of these results are doubtful; see the notes after them."], "at_300_k_w_per_m_k": 0.16, "its_standard_error_over_the_cells": 0.003, "by_cell_at_300_k_w_per_m_k": {"1": 0.155, "2": 0.162, "3": 0.167, "4": 0.163, "5": 0.151}, "thermal_diffusivity_at_300_k_mm2_per_s": 0.141, "by_temperature_w_per_m_k": {"100 K": 0.151, "150 K": 0.156, "200 K": 0.158, "250 K": 0.159, "300 K": 0.16, "400 K": 0.16, "500 K": 0.16, "600 K": 0.161}, "notes_on_the_results": {"cautions": ["In every cell, some interpolated modes away from Γ are imaginary, and are left out.", "In cell 5, halving or doubling the Gaussian changes the value at 100 K by 11%."]}}, "minimum_thermal_conductivity": {"method": "Cahill and Pohl's formula, for comparison, with the speeds of sound from Voigt's averages of VASP's r²SCAN+rVV10 elastic constants. For those a learned potential proposed how the ions follow a strain.", "known_error": "It reads high. For about 35 chalcogenides, the value at 300 K was a median 1.3 times the measured one, and 1.1 to 2.1 for eight in ten. Such cells' Young's moduli average about 14% under the measured ones, so the speeds are probably a little low.", "longitudinal_and_transverse_speeds_km_per_s": [2.19, 1.15], "at_300_k_w_per_m_k": 0.23, "at_high_temperature_w_per_m_k": 0.23}, "thermodynamics": {"method": "Our harmonic sums over the same r²SCAN+rVV10 modes of our DFT code, at constant volume.", "known_error": "They weren't checked against measurements. They leave out anharmonicity, expansion, the glass transition and the configurational entropy.", "heat_capacity_j_per_g_k": {"100 K": 0.17, "150 K": 0.183, "200 K": 0.189, "250 K": 0.191, "300 K": 0.193, "400 K": 0.194, "500 K": 0.195, "600 K": 0.195}, "vibrational_entropy_at_300_k_j_per_k_and_mole_of_atoms": 52.0, "zero_point_energy_mev_per_atom": 15.8}, "vibrations": {"method": "Our sums over the same harmonic r²SCAN+rVV10 modes and Allen–Feldman diffusivities of our DFT code, with the cells pooled. A participation ratio is 1 where all atoms share a mode's energy equally.", "known_error": "They weren't checked against measurements. In four cells of various glasses, VASP's wavenumbers agreed within about 5 cm⁻¹ (root mean square). So small a cell describes the lowest band poorly, and overstates a localised mode's participation ratio.", "columns": ["per cent of the modes", "their mean diffusivity in mm²/s", "per cent of the conductivity at 300 K", "their mean participation ratio at Γ"], "by_wavenumber_per_cm": {"0 to 20": [4.2, 0.549, 16.8, 0.46], "20 to 40": [14.2, 0.272, 27.8, 0.52], "40 to 60": [17.7, 0.184, 23.3, 0.5], "60 to 80": [16.2, 0.127, 14.7, 0.43], "80 to 100": [12.2, 0.08, 6.9, 0.28], "100 to 120": [8.3, 0.05, 2.9, 0.2], "120 to 140": [10.0, 0.053, 3.7, 0.25], "140 to 160": [11.6, 0.042, 3.4, 0.24], "160 to 180": [5.5, 0.016, 0.6, 0.1], "180 to 200": [0.1, 0.0, 0.0, 0.02]}}, "notes_on_the_results": {"remarks": ["4 of the 6 melts showed Bragg peaks at first, and ended amorphous only when cooled again, faster.", "1 of the 6 melts ended with crystallites or stacked layers, and is left out."]}, "run_times": ["r²SCAN+rVV10 relaxation, perturbation theory and Allen–Feldman sums in our DFT code, 5 runs (97 to 104 atoms): 2,555 to 3,764 s each on 16 vCPUs (AMD EPYC)."]}